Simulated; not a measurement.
{"material": "amorphous Si₀.₉La₀.₁O₁.₆₇N₀.₁₉ on GaN", "family": "amorphous insulators on GaN and silicon carbide", "design": {"channel": "GaN", "host": "Si", "guest": "La", "share": 0.1, "nitrogen": 0.1}, "what": "one periodic stack of amorphous Si₀.₉La₀.₁O₁.₆₇N₀.₁₉ and GaN(0001), with two interfaces", "formula": "Ga120La4H18N128O79Si38", "method": "Quenched from the melt with the learned potential PET-MAD, and partly relaxed in r²SCAN with the channel's inner planes held. The barriers use this stack's line-up, HSE06 edges for the channel, and dielectric-dependent PBE0 edges for the vibrating glass. The channel is two mirrored halves, whose backs are capped with hydrogen and face each other across a gap.", "check_against_measurements": {"summary": "Barriers for holes were compared with 18 photoemission values from three groups, mostly of simple oxides on GaN. A change of insulator within one group's values was 0.63 eV off, against 1.03 eV for predicting no change, but among the metal oxides alone it was hardly better than predicting no change. Barriers for electrons failed the same check (1.6 eV off, no better than no change), and oxynitrides, the interface's own dipole and the other properties are unchecked.", "properties": {"barrier for holes": {"bar": "missed, with an error in a change of 0.63 eV, where 0.5 was allowed and predicting no change gives 1.03", "least_change_taken_as_resolved": "0.65 eV"}}, "failed": {"barrier for electrons": "an error in a change of 1.63 eV, against a bar of 0.50 and 1.60 for predicting no change"}}, "known_limit": "Against 12 measured cases on GaN and SiC, ten of this method's conduction edges were within about 0.8 eV, as often high as low. MgO's was about 3 eV too low, and that of an oxide of Al and Ti 1.5 eV too high. So a change in the barrier for electrons between insulators was no better than predicting none.", "caveats": ["By our own rule, a cell is partly crystallised if its cations' strongest Bragg peak is over half a perfect crystal's. Glassy ones have 0.15 to 0.4 of it, and some lie between.", "The hybrid's gaps of these glasses can miss those of real films by about 2 eV either way. Silica's is 9.9 eV against a measured 8.9 (Afanas'ev and Stesmans, 2000), and MgO's barriers on GaN are 2.3 eV for holes and 0.1 for electrons, against a measured 1.2 and 2.8 (Supardan and colleagues, 2019)."], "against_photoemission": "This very pair wasn't compared. In the check's SiO₂ on GaN, the barrier for holes is within 0.1 eV of the median of 2 series of measurements (whose values span 1.2 eV). Nitrogen moves the valence edge, and this design may miss by another amount.", "quench_ps": 13.8, "partly_crystallised": false, "strongest_bragg_peak_of_the_cations": 0.166, "barriers_ev": {"electrons": 3.467, "holes": 0.881}, "r2scan_gap_at_one_k_point_ev": 0.247, "largest_force_left_ev_angstrom": 0.066, "structure_from_learned_potential": {"lattice_angstrom": [[9.567, 5.524, 0.0], [-9.567, 5.524, 0.0], [0.0, 0.0, 48.544]], "sites_fractional": [["Ga", 0.0052, 0.504, 0.575], ["Ga", 0.1694, 0.8396, 0.5766], ["Ga", 0.0042, 0.0039, 0.579], ["Ga", 0.1613, 0.3327, 0.5779], ["Ga", 0.335, 0.6692, 0.5712], ["Ga", 0.335, 0.1723, 0.578], ["Ga", 0.5056, 0.5019, 0.5778], ["Ga", 0.6761, 0.8345, 0.579], ["Ga", 0.5006, 0.0005, 0.5814], ["Ga", 0.6672, 0.336, 0.5777], ["Ga", 0.8412, 0.668, 0.5792], ["Ga", 0.8347, 0.1736, 0.5776], ["N", 0.1703, 0.6709, 0.5627], ["N", 0.3388, 0.0053, 0.5659], ["N", 0.1697, 0.1721, 0.5645], ["N", 0.334, 0.5003, 0.5658], ["N", 0.506, 0.8357, 0.5663], ["N", 0.5015, 0.335, 0.5636], ["N", 0.6731, 0.6676, 0.5652], ["N", 0.8369, 0.0067, 0.5658], ["N", 0.664, 0.1646, 0.5656], ["N", 0.8359, 0.4994, 0.5642], ["N", 0.0015, 0.8372, 0.5644], ["N", 0.9995, 0.336, 0.5632], ["Ga", 0.1658, 0.6672, 0.5228], ["Ga", 0.3349, 0.0015, 0.5251], ["Ga", 0.1671, 0.1668, 0.5246], ["Ga", 0.3334, 0.4979, 0.5242], ["Ga", 0.5032, 0.8362, 0.5245], ["Ga", 0.5001, 0.333, 0.5242], ["Ga", 0.6681, 0.6666, 0.5249], ["Ga", 0.8346, 0.0014, 0.5251], ["Ga", 0.6661, 0.1664, 0.5251], ["Ga", 0.8327, 0.4999, 0.5243], ["Ga", 0.9994, 0.8337, 0.5246], ["Ga", 0.9996, 0.3331, 0.5237], ["N", 0.0, 0.5, 0.5113], ["N", 0.1667, 0.8333, 0.5113], ["N", 0.0, 0.0, 0.5113], ["N", 0.1667, 0.3333, 0.5113], ["N", 0.3333, 0.6667, 0.5113], ["N", 0.3333, 0.1667, 0.5113], ["N", 0.5, 0.5, 0.5113], ["N", 0.6667, 0.8333, 0.5113], ["N", 0.5, 0.0, 0.5113], ["N", 0.6667, 0.3333, 0.5113], ["N", 0.8333, 0.6667, 0.5113], ["N", 0.8333, 0.1667, 0.5113], ["Ga", 0.0, 0.5, 0.471], ["Ga", 0.1667, 0.8333, 0.471], ["Ga", 0.0, 0.0, 0.471], ["Ga", 0.1667, 0.3333, 0.471], ["Ga", 0.3333, 0.6667, 0.471], ["Ga", 0.3333, 0.1667, 0.471], ["Ga", 0.5, 0.5, 0.471], ["Ga", 0.6667, 0.8333, 0.471], ["Ga", 0.5, 0.0, 0.471], ["Ga", 0.6667, 0.3333, 0.471], ["Ga", 0.8333, 0.6667, 0.471], ["Ga", 0.8333, 0.1667, 0.471], ["N", 0.1667, 0.6667, 0.4578], ["N", 0.3333, 1.0, 0.4578], ["N", 0.1667, 0.1667, 0.4578], ["N", 0.3333, 0.5, 0.4578], ["N", 0.5, 0.8333, 0.4578], ["N", 0.5, 0.3333, 0.4578], ["N", 0.6667, 0.6667, 0.4578], ["N", 0.8333, 1.0, 0.4578], ["N", 0.6667, 0.1667, 0.4578], ["N", 0.8333, 0.5, 0.4578], ["N", 0.0, 0.8333, 0.4578], ["N", 1.0, 0.3333, 0.4578], ["Ga", 0.1667, 0.6667, 0.4175], ["Ga", 0.3333, 1.0, 0.4175], ["Ga", 0.1667, 0.1667, 0.4175], ["Ga", 0.3333, 0.5, 0.4175], ["Ga", 0.5, 0.8333, 0.4175], ["Ga", 0.5, 0.3333, 0.4175], ["Ga", 0.6667, 0.6667, 0.4175], ["Ga", 0.8333, 1.0, 0.4175], ["Ga", 0.6667, 0.1667, 0.4175], ["Ga", 0.8333, 0.5, 0.4175], ["Ga", 0.0, 0.8333, 0.4175], ["Ga", 1.0, 0.3333, 0.4175], ["N", 0.0, 0.5, 0.4043], ["N", 0.1667, 0.8333, 0.4043], ["N", 0.0, 0.0, 0.4043], ["N", 0.1667, 0.3333, 0.4043], ["N", 0.3333, 0.6667, 0.4043], ["N", 0.3333, 0.1667, 0.4043], ["N", 0.5, 0.5, 0.4043], ["N", 0.6667, 0.8333, 0.4043], ["N", 0.5, 0.0, 0.4043], ["N", 0.6667, 0.3333, 0.4043], ["N", 0.8333, 0.6667, 0.4043], ["N", 0.8333, 0.1667, 0.4043], ["Ga", 0.0, 0.5, 0.364], ["Ga", 0.1667, 0.8333, 0.364], ["Ga", 0.0, 0.0, 0.364], ["Ga", 0.1667, 0.3333, 0.364], ["Ga", 0.3333, 0.6667, 0.364], ["Ga", 0.3333, 0.1667, 0.364], ["Ga", 0.5, 0.5, 0.364], ["Ga", 0.6667, 0.8333, 0.364], ["Ga", 0.5, 0.0, 0.364], ["Ga", 0.6667, 0.3333, 0.364], ["Ga", 0.8333, 0.6667, 0.364], ["Ga", 0.8333, 0.1667, 0.364], ["N", 0.1667, 0.6667, 0.3508], ["N", 0.3333, 1.0, 0.3508], ["N", 0.1667, 0.1667, 0.3508], ["N", 0.3333, 0.5, 0.3508], ["N", 0.5, 0.8333, 0.3508], ["N", 0.5, 0.3333, 0.3508], ["N", 0.6667, 0.6667, 0.3508], ["N", 0.8333, 1.0, 0.3508], ["N", 0.6667, 0.1667, 0.3508], ["N", 0.8333, 0.5, 0.3508], ["N", 0.0, 0.8333, 0.3508], ["N", 1.0, 0.3333, 0.3508], ["H", 0.3333, 1.0, 0.3298], ["H", 0.1667, 0.1667, 0.3298], ["H", 0.3333, 0.5, 0.3298], ["H", 0.5, 0.8333, 0.3298], ["H", 0.6667, 0.6667, 0.3298], ["H", 0.6667, 0.1667, 0.3298], ["H", 0.8333, 0.5, 0.3298], ["H", 0.0, 0.8333, 0.3298], ["H", 1.0, 0.3333, 0.3298], ["Ga", 0.0006, 0.4981, 0.9978], ["Ga", 0.1678, 0.8345, 0.0002], ["Ga", 0.0013, 0.9998, 0.0024], ["Ga", 0.1656, 0.3346, 0.0008], ["Ga", 0.3298, 0.6655, 0.9985], ["Ga", 0.3364, 0.1723, 0.0049], ["Ga", 0.5073, 0.5245, 0.9973], ["Ga", 0.6564, 0.8104, 0.9988], ["Ga", 0.5031, 0.9995, 0.006], ["Ga", 0.6731, 0.3408, 0.9988], ["Ga", 0.839, 0.6739, 0.0017], ["Ga", 0.83, 0.1586, 0.9968], ["N", 0.1642, 0.6669, 0.0129], ["N", 0.3376, 0.0049, 0.0132], ["N", 0.1681, 0.1671, 0.014], ["N", 0.3307, 0.5, 0.0131], ["N", 0.4981, 0.832, 0.0135], ["N", 0.503, 0.3438, 0.0097], ["N", 0.6744, 0.663, 0.0167], ["N", 0.826, 0.9904, 0.0113], ["N", 0.669, 0.1692, 0.0121], ["N", 0.8394, 0.5047, 0.0126], ["N", 0.0076, 0.8389, 0.0148], ["N", 0.9927, 0.3267, 0.012], ["Ga", 0.1662, 0.6658, 0.0529], ["Ga", 0.3325, 0.9992, 0.0547], ["Ga", 0.1658, 0.167, 0.0546], ["Ga", 0.3337, 0.5005, 0.053], ["Ga", 0.4997, 0.8309, 0.0539], ["Ga", 0.5028, 0.3379, 0.0529], ["Ga", 0.6676, 0.6663, 0.0549], ["Ga", 0.8308, 0.998, 0.0526], ["Ga", 0.6692, 0.1686, 0.0535], ["Ga", 0.8356, 0.5019, 0.053], ["Ga", 0.0005, 0.8333, 0.0543], ["Ga", 0.9985, 0.3328, 0.0527], ["N", 0.0, 0.5, 0.0667], ["N", 0.1667, 0.8333, 0.0667], ["N", 0.0, 0.0, 0.0667], ["N", 0.1667, 0.3333, 0.0667], ["N", 0.3333, 0.6667, 0.0667], ["N", 0.3333, 0.1667, 0.0667], ["N", 0.5, 0.5, 0.0667], ["N", 0.6667, 0.8333, 0.0667], ["N", 0.5, 0.0, 0.0667], ["N", 0.6667, 0.3333, 0.0667], ["N", 0.8333, 0.6667, 0.0667], ["N", 0.8333, 0.1667, 0.0667], ["Ga", 0.0, 0.5, 0.107], ["Ga", 0.1667, 0.8333, 0.107], ["Ga", 0.0, 0.0, 0.107], ["Ga", 0.1667, 0.3333, 0.107], ["Ga", 0.3333, 0.6667, 0.107], ["Ga", 0.3333, 0.1667, 0.107], ["Ga", 0.5, 0.5, 0.107], ["Ga", 0.6667, 0.8333, 0.107], ["Ga", 0.5, 0.0, 0.107], ["Ga", 0.6667, 0.3333, 0.107], ["Ga", 0.8333, 0.6667, 0.107], ["Ga", 0.8333, 0.1667, 0.107], ["N", 0.1667, 0.6667, 0.1202], ["N", 0.3333, 1.0, 0.1202], ["N", 0.1667, 0.1667, 0.1202], ["N", 0.3333, 0.5, 0.1202], ["N", 0.5, 0.8333, 0.1202], ["N", 0.5, 0.3333, 0.1202], ["N", 0.6667, 0.6667, 0.1202], ["N", 0.8333, 1.0, 0.1202], ["N", 0.6667, 0.1667, 0.1202], ["N", 0.8333, 0.5, 0.1202], ["N", 0.0, 0.8333, 0.1202], ["N", 1.0, 0.3333, 0.1202], ["Ga", 0.1667, 0.6667, 0.1605], ["Ga", 0.3333, 1.0, 0.1605], ["Ga", 0.1667, 0.1667, 0.1605], ["Ga", 0.3333, 0.5, 0.1605], ["Ga", 0.5, 0.8333, 0.1605], ["Ga", 0.5, 0.3333, 0.1605], ["Ga", 0.6667, 0.6667, 0.1605], ["Ga", 0.8333, 1.0, 0.1605], ["Ga", 0.6667, 0.1667, 0.1605], ["Ga", 0.8333, 0.5, 0.1605], ["Ga", 0.0, 0.8333, 0.1605], ["Ga", 1.0, 0.3333, 0.1605], ["N", 0.0, 0.5, 0.1737], ["N", 0.1667, 0.8333, 0.1737], ["N", 0.0, 0.0, 0.1737], ["N", 0.1667, 0.3333, 0.1737], ["N", 0.3333, 0.6667, 0.1737], ["N", 0.3333, 0.1667, 0.1737], ["N", 0.5, 0.5, 0.1737], ["N", 0.6667, 0.8333, 0.1737], ["N", 0.5, 0.0, 0.1737], ["N", 0.6667, 0.3333, 0.1737], ["N", 0.8333, 0.6667, 0.1737], ["N", 0.8333, 0.1667, 0.1737], ["Ga", 0.0, 0.5, 0.214], ["Ga", 0.1667, 0.8333, 0.214], ["Ga", 0.0, 0.0, 0.214], ["Ga", 0.1667, 0.3333, 0.214], ["Ga", 0.3333, 0.6667, 0.214], ["Ga", 0.3333, 0.1667, 0.214], ["Ga", 0.5, 0.5, 0.214], ["Ga", 0.6667, 0.8333, 0.214], ["Ga", 0.5, 0.0, 0.214], ["Ga", 0.6667, 0.3333, 0.214], ["Ga", 0.8333, 0.6667, 0.214], ["Ga", 0.8333, 0.1667, 0.214], ["N", 0.1667, 0.6667, 0.2272], ["N", 0.3333, 1.0, 0.2272], ["N", 0.1667, 0.1667, 0.2272], ["N", 0.3333, 0.5, 0.2272], ["N", 0.5, 0.8333, 0.2272], ["N", 0.5, 0.3333, 0.2272], ["N", 0.6667, 0.6667, 0.2272], ["N", 0.8333, 1.0, 0.2272], ["N", 0.6667, 0.1667, 0.2272], ["N", 0.8333, 0.5, 0.2272], ["N", 0.0, 0.8333, 0.2272], ["N", 1.0, 0.3333, 0.2272], ["H", 0.3333, 1.0, 0.2482], ["H", 0.1667, 0.1667, 0.2482], ["H", 0.3333, 0.5, 0.2482], ["H", 0.5, 0.8333, 0.2482], ["H", 0.6667, 0.6667, 0.2482], ["H", 0.6667, 0.1667, 0.2482], ["H", 0.8333, 0.5, 0.2482], ["H", 0.0, 0.8333, 0.2482], ["H", 1.0, 0.3333, 0.2482], ["O", 0.343, 0.4914, 0.6657], ["O", 0.3214, 0.4267, 0.8853], ["N", 0.6459, 0.3306, 0.6164], ["O", 0.1517, 0.3052, 0.9642], ["Si", 0.7291, 0.9956, 0.9372], ["O", 0.068, 0.3331, 0.6612], ["O", 0.8026, 0.6208, 0.8015], ["N", 0.3299, 0.6603, 0.8136], ["O", 0.6966, 0.4112, 0.6949], ["O", 0.0476, 0.622, 0.8026], ["O", 0.8112, 0.1242, 0.9588], ["Si", 0.1504, 0.2616, 0.7251], ["Si", 0.9175, 0.6086, 0.82], ["O", 0.321, 0.2762, 0.8427], ["Si", 0.5571, 0.0003, 0.65], ["N", 0.973, 0.5604, 0.7101], ["La", 0.9268, 0.2983, 0.9067], ["Si", 0.8583, 0.7679, 0.7427], ["O", 0.0271, 0.8177, 0.744], ["Si", 0.1578, 0.8531, 0.9319], ["O", 0.0875, 0.2632, 0.7555], ["Si", 0.5031, 0.3418, 0.6269], ["O", 0.484, 0.7522, 0.7682], ["O", 0.8485, 0.8645, 0.8207], ["Si", 0.9166, 0.8694, 0.9462], ["O", 0.6363, 0.1658, 0.657], ["O", 0.7382, 0.0642, 0.9075], ["O", 0.1738, 0.8063, 0.6128], ["O", 0.5139, 0.0055, 0.7828], ["O", 0.4518, 0.2407, 0.7102], ["O", 0.8879, 0.3969, 0.6507], ["O", 0.5105, 0.4815, 0.6149], ["O", 0.0768, 0.9024, 0.6925], ["O", 0.7952, 0.8017, 0.7691], ["O", 0.7221, 0.3572, 0.9631], ["O", 0.028, 0.4965, 0.9602], ["O", 0.268, 0.7934, 0.7734], ["Si", 0.3624, 0.1464, 0.9191], ["Si", 0.1232, 0.1797, 0.9442], ["O", 0.9622, 0.7253, 0.8444], ["O", 0.1129, 0.0072, 0.8381], ["Si", 0.2189, 0.7193, 0.804], ["O", 0.2878, 0.2589, 0.7441], ["O", 0.4566, 0.9084, 0.7315], ["La", 0.7282, 0.9706, 0.8631], ["N", 0.3484, 0.4656, 0.7811], ["O", 0.5215, 0.8823, 0.8464], ["O", 0.5, 0.9717, 0.6188], ["Si", 0.4006, 0.3527, 0.8713], ["Si", 0.2473, 0.1401, 0.8235], ["O", 0.1103, 0.3253, 0.6143], ["O", 0.0115, 0.851, 0.9228], ["O", 0.3713, 0.219, 0.8902], ["O", 0.5885, 0.6728, 0.8063], ["Si", 0.1943, 0.452, 0.6798], ["Si", 0.4742, 0.7169, 0.9474], ["Si", 0.3609, 0.7556, 0.8448], ["Si", 0.0037, 0.3679, 0.6317], ["Si", 0.3195, 0.5661, 0.8957], ["La", 0.7538, 0.5953, 0.8919], ["Si", 0.0399, 0.6744, 0.626], ["O", 0.6274, 0.4873, 0.9284], ["O", 0.8761, 0.9072, 0.6619], ["O", 0.777, 0.6031, 0.7353], ["La", 0.1437, 0.1477, 0.6491], ["O", 0.8442, 0.2393, 0.6156], ["O", 0.0567, 0.6997, 0.6585], ["O", 0.0407, 0.1738, 0.9172], ["Si", 0.721, 0.8462, 0.6467], ["O", 0.8376, 0.4584, 0.8359], ["N", 0.8195, 0.2141, 0.8549], ["O", 0.8943, 0.6504, 0.6142], ["O", 0.8587, 0.7396, 0.9663], ["Si", 0.0872, 0.6438, 0.6868], ["Si", 0.8242, 0.5566, 0.7066], ["Si", 0.4981, 0.1354, 0.7939], ["O", 0.4805, 0.33, 0.6602], ["O", 0.2854, 0.9783, 0.915], ["Si", 0.4327, 0.6267, 0.7923], ["O", 0.7229, 0.8254, 0.6145], ["Si", 0.1649, 0.5951, 0.9419], ["O", 0.4582, 0.6549, 0.9161], ["O", 0.1331, 0.7015, 0.9236], ["O", 0.0401, 0.0252, 0.6152], ["O", 0.0551, 0.5289, 0.6148], ["Si", 0.4826, 0.6082, 0.6823], ["O", 0.276, 0.0168, 0.734], ["N", 0.3141, 0.6764, 0.9601], ["O", 0.5182, 0.2063, 0.931], ["O", 0.4396, 0.7085, 0.7], ["O", 0.4806, 0.2088, 0.7656], ["N", 0.5552, 0.671, 0.971], ["Si", 0.2301, 0.309, 0.7748], ["O", 0.7943, 0.8902, 0.933], ["Si", 0.147, 0.8823, 0.7207], ["O", 0.0202, 0.0224, 0.9625], ["Si", 0.433, 0.8638, 0.7642], ["O", 0.5652, 0.4612, 0.8671], ["Si", 0.3806, 0.1809, 0.7393], ["O", 0.7765, 0.3927, 0.9092], ["O", 0.2582, 0.8168, 0.8316], ["Si", 0.7634, 0.2905, 0.8349], ["O", 0.1922, 0.5942, 0.6756], ["O", 0.3533, 0.2063, 0.6162], ["O", 0.6784, 0.9614, 0.6542], ["O", 0.5686, 0.8916, 0.9468], ["O", 0.1076, 0.1552, 0.7006], ["Si", 0.9596, 0.8738, 0.845], ["Si", 0.539, 0.3768, 0.6913], ["O", 0.6083, 0.7025, 0.6618], ["Si", 0.742, 0.2866, 0.6363], ["O", 0.1839, 0.8815, 0.9642], ["Si", 0.6597, 0.362, 0.9336], ["O", 0.6423, 0.2339, 0.8116], ["O", 0.522, 0.5097, 0.7006], ["O", 0.3654, 0.1011, 0.8131], ["O", 0.8754, 0.8656, 0.8723], ["O", 0.1951, 0.4139, 0.7117], ["O", 0.2233, 0.7914, 0.7058], ["O", 0.8298, 0.671, 0.6836], ["N", 0.3003, 0.6584, 0.8722], ["O", 0.8469, 0.8599, 0.7174], ["Si", 0.3986, 0.8305, 0.7024], ["O", 0.1783, 0.4986, 0.9171], ["Si", 0.7511, 0.736, 0.7996], ["Si", 0.9055, 0.8363, 0.6884], ["O", 0.4416, 0.922, 0.6745], ["O", 0.2699, 0.1772, 0.9415], ["O", 0.1904, 0.1804, 0.796]]}, "structure_after_r2scan": {"lattice_angstrom": [[9.567, 5.524, 0.0], [-9.567, 5.524, 0.0], [0.0, 0.0, 48.544]], "sites_fractional": [["Ga", 0.0024, 0.5011, 0.5754], ["Ga", 0.1669, 0.8362, 0.5771], ["Ga", 0.0015, 0.0014, 0.5794], ["Ga", 0.1588, 0.3307, 0.5784], ["Ga", 0.3331, 0.6673, 0.5719], ["Ga", 0.3321, 0.1696, 0.5782], ["Ga", 0.5032, 0.4994, 0.5782], ["Ga", 0.6727, 0.8318, 0.579], ["Ga", 0.4978, 0.9979, 0.5815], ["Ga", 0.6642, 0.3337, 0.5781], ["Ga", 0.8384, 0.666, 0.5792], ["Ga", 0.8316, 0.1708, 0.5776], ["N", 0.1679, 0.668, 0.563], ["N", 0.3358, 0.0024, 0.5661], ["N", 0.1671, 0.1701, 0.5648], ["N", 0.332, 0.4983, 0.5659], ["N", 0.5036, 0.834, 0.5661], ["N", 0.4992, 0.3328, 0.5637], ["N", 0.6705, 0.6652, 0.5652], ["N", 0.8341, 0.0041, 0.5659], ["N", 0.6616, 0.1627, 0.5657], ["N", 0.8335, 0.4972, 0.5643], ["N", 0.9999, 0.8353, 0.5645], ["N", 0.9968, 0.3336, 0.5633], ["Ga", 0.1656, 0.667, 0.5231], ["Ga", 0.3345, 0.0011, 0.5253], ["Ga", 0.1668, 0.1667, 0.5249], ["Ga", 0.3332, 0.4977, 0.5244], ["Ga", 0.5027, 0.8359, 0.5246], ["Ga", 0.4999, 0.3328, 0.5244], ["Ga", 0.6678, 0.6662, 0.525], ["Ga", 0.8344, 0.0011, 0.5252], ["Ga", 0.6657, 0.1662, 0.5252], ["Ga", 0.8324, 0.4996, 0.5245], ["Ga", 0.9993, 0.8337, 0.5248], ["Ga", 0.9994, 0.3329, 0.5238], ["N", 0.0, 0.5, 0.5113], ["N", 0.1667, 0.8333, 0.5113], ["N", 0.0, 0.0, 0.5113], ["N", 0.1667, 0.3333, 0.5113], ["N", 0.3333, 0.6667, 0.5113], ["N", 0.3333, 0.1667, 0.5113], ["N", 0.5, 0.5, 0.5113], ["N", 0.6667, 0.8333, 0.5113], ["N", 0.5, 0.0, 0.5113], ["N", 0.6667, 0.3333, 0.5113], ["N", 0.8333, 0.6667, 0.5113], ["N", 0.8333, 0.1667, 0.5113], ["Ga", 0.0, 0.5, 0.471], ["Ga", 0.1667, 0.8333, 0.471], ["Ga", 0.0, 0.0, 0.471], ["Ga", 0.1667, 0.3333, 0.471], ["Ga", 0.3333, 0.6667, 0.471], ["Ga", 0.3333, 0.1667, 0.471], ["Ga", 0.5, 0.5, 0.471], ["Ga", 0.6667, 0.8333, 0.471], ["Ga", 0.5, 0.0, 0.471], ["Ga", 0.6667, 0.3333, 0.471], ["Ga", 0.8333, 0.6667, 0.471], ["Ga", 0.8333, 0.1667, 0.471], ["N", 0.1667, 0.6667, 0.4578], ["N", 0.3333, 1.0, 0.4578], ["N", 0.1667, 0.1667, 0.4578], ["N", 0.3333, 0.5, 0.4578], ["N", 0.5, 0.8333, 0.4578], ["N", 0.5, 0.3333, 0.4578], ["N", 0.6667, 0.6667, 0.4578], ["N", 0.8333, 1.0, 0.4578], ["N", 0.6667, 0.1667, 0.4578], ["N", 0.8333, 0.5, 0.4578], ["N", 0.0, 0.8333, 0.4578], ["N", 1.0, 0.3333, 0.4578], ["Ga", 0.1667, 0.6667, 0.4175], ["Ga", 0.3333, 1.0, 0.4175], ["Ga", 0.1667, 0.1667, 0.4175], ["Ga", 0.3333, 0.5, 0.4175], ["Ga", 0.5, 0.8333, 0.4175], ["Ga", 0.5, 0.3333, 0.4175], ["Ga", 0.6667, 0.6667, 0.4175], ["Ga", 0.8333, 1.0, 0.4175], ["Ga", 0.6667, 0.1667, 0.4175], ["Ga", 0.8333, 0.5, 0.4175], ["Ga", 0.0, 0.8333, 0.4175], ["Ga", 1.0, 0.3333, 0.4175], ["N", 0.0, 0.5, 0.4043], ["N", 0.1667, 0.8333, 0.4043], ["N", 0.0, 0.0, 0.4043], ["N", 0.1667, 0.3333, 0.4043], ["N", 0.3333, 0.6667, 0.4043], ["N", 0.3333, 0.1667, 0.4043], ["N", 0.5, 0.5, 0.4043], ["N", 0.6667, 0.8333, 0.4043], ["N", 0.5, 0.0, 0.4043], ["N", 0.6667, 0.3333, 0.4043], ["N", 0.8333, 0.6667, 0.4043], ["N", 0.8333, 0.1667, 0.4043], ["Ga", 0.0, 0.5, 0.364], ["Ga", 0.1667, 0.8333, 0.364], ["Ga", 0.0, 0.0, 0.364], ["Ga", 0.1667, 0.3333, 0.364], ["Ga", 0.3333, 0.6667, 0.364], ["Ga", 0.3333, 0.1667, 0.364], ["Ga", 0.5, 0.5, 0.364], ["Ga", 0.6667, 0.8333, 0.364], ["Ga", 0.5, 0.0, 0.364], ["Ga", 0.6667, 0.3333, 0.364], ["Ga", 0.8333, 0.6667, 0.364], ["Ga", 0.8333, 0.1667, 0.364], ["N", 0.1667, 0.6667, 0.3508], ["N", 0.3333, 1.0, 0.3508], ["N", 0.1667, 0.1667, 0.3508], ["N", 0.3333, 0.5, 0.3508], ["N", 0.5, 0.8333, 0.3508], ["N", 0.5, 0.3333, 0.3508], ["N", 0.6667, 0.6667, 0.3508], ["N", 0.8333, 1.0, 0.3508], ["N", 0.6667, 0.1667, 0.3508], ["N", 0.8333, 0.5, 0.3508], ["N", 0.0, 0.8333, 0.3508], ["N", 1.0, 0.3333, 0.3508], ["H", 0.3333, 1.0, 0.3298], ["H", 0.1667, 0.1667, 0.3298], ["H", 0.3333, 0.5, 0.3298], ["H", 0.5, 0.8333, 0.3298], ["H", 0.6667, 0.6667, 0.3298], ["H", 0.6667, 0.1667, 0.3298], ["H", 0.8333, 0.5, 0.3298], ["H", 0.0, 0.8333, 0.3298], ["H", 1.0, 0.3333, 0.3298], ["Ga", 0.9991, 0.4974, 0.9983], ["Ga", 0.1661, 0.8329, 1.0], ["Ga", 0.9995, 0.9983, 0.0016], ["Ga", 0.1638, 0.3331, 0.0005], ["Ga", 0.3276, 0.6641, 0.9978], ["Ga", 0.3343, 0.1708, 0.0041], ["Ga", 0.5051, 0.524, 0.9969], ["Ga", 0.6544, 0.8095, 0.9982], ["Ga", 0.5024, 0.9994, 0.0054], ["Ga", 0.6718, 0.3397, 0.9986], ["Ga", 0.8375, 0.6738, 0.0014], ["Ga", 0.8275, 0.1567, 0.9967], ["N", 0.1639, 0.6666, 0.0131], ["N", 0.3363, 0.0038, 0.0131], ["N", 0.1663, 0.1655, 0.0139], ["N", 0.3288, 0.4989, 0.0131], ["N", 0.4968, 0.8314, 0.0132], ["N", 0.5013, 0.3424, 0.0098], ["N", 0.6724, 0.6625, 0.0165], ["N", 0.8255, 0.9894, 0.0115], ["N", 0.6679, 0.1688, 0.0124], ["N", 0.8376, 0.5045, 0.0126], ["N", 0.0067, 0.8385, 0.0147], ["N", 0.9914, 0.3254, 0.0121], ["Ga", 0.1663, 0.666, 0.0528], ["Ga", 0.3324, 0.9993, 0.0543], ["Ga", 0.1656, 0.1668, 0.0542], ["Ga", 0.3333, 0.5003, 0.0528], ["Ga", 0.4995, 0.8309, 0.0535], ["Ga", 0.5023, 0.3378, 0.0524], ["Ga", 0.6675, 0.6663, 0.0546], ["Ga", 0.8308, 0.9978, 0.0523], ["Ga", 0.669, 0.1685, 0.0533], ["Ga", 0.8353, 0.502, 0.0528], ["Ga", 0.0004, 0.8335, 0.054], ["Ga", 0.9982, 0.3324, 0.0525], ["N", 0.0, 0.5, 0.0667], ["N", 0.1667, 0.8333, 0.0667], ["N", 0.0, 0.0, 0.0667], ["N", 0.1667, 0.3333, 0.0667], ["N", 0.3333, 0.6667, 0.0667], ["N", 0.3333, 0.1667, 0.0667], ["N", 0.5, 0.5, 0.0667], ["N", 0.6667, 0.8333, 0.0667], ["N", 0.5, 0.0, 0.0667], ["N", 0.6667, 0.3333, 0.0667], ["N", 0.8333, 0.6667, 0.0667], ["N", 0.8333, 0.1667, 0.0667], ["Ga", 0.0, 0.5, 0.107], ["Ga", 0.1667, 0.8333, 0.107], ["Ga", 0.0, 0.0, 0.107], ["Ga", 0.1667, 0.3333, 0.107], ["Ga", 0.3333, 0.6667, 0.107], ["Ga", 0.3333, 0.1667, 0.107], ["Ga", 0.5, 0.5, 0.107], ["Ga", 0.6667, 0.8333, 0.107], ["Ga", 0.5, 0.0, 0.107], ["Ga", 0.6667, 0.3333, 0.107], ["Ga", 0.8333, 0.6667, 0.107], ["Ga", 0.8333, 0.1667, 0.107], ["N", 0.1667, 0.6667, 0.1202], ["N", 0.3333, 1.0, 0.1202], ["N", 0.1667, 0.1667, 0.1202], ["N", 0.3333, 0.5, 0.1202], ["N", 0.5, 0.8333, 0.1202], ["N", 0.5, 0.3333, 0.1202], ["N", 0.6667, 0.6667, 0.1202], ["N", 0.8333, 1.0, 0.1202], ["N", 0.6667, 0.1667, 0.1202], ["N", 0.8333, 0.5, 0.1202], ["N", 0.0, 0.8333, 0.1202], ["N", 1.0, 0.3333, 0.1202], ["Ga", 0.1667, 0.6667, 0.1605], ["Ga", 0.3333, 1.0, 0.1605], ["Ga", 0.1667, 0.1667, 0.1605], ["Ga", 0.3333, 0.5, 0.1605], ["Ga", 0.5, 0.8333, 0.1605], ["Ga", 0.5, 0.3333, 0.1605], ["Ga", 0.6667, 0.6667, 0.1605], ["Ga", 0.8333, 1.0, 0.1605], ["Ga", 0.6667, 0.1667, 0.1605], ["Ga", 0.8333, 0.5, 0.1605], ["Ga", 0.0, 0.8333, 0.1605], ["Ga", 1.0, 0.3333, 0.1605], ["N", 0.0, 0.5, 0.1737], ["N", 0.1667, 0.8333, 0.1737], ["N", 0.0, 0.0, 0.1737], ["N", 0.1667, 0.3333, 0.1737], ["N", 0.3333, 0.6667, 0.1737], ["N", 0.3333, 0.1667, 0.1737], ["N", 0.5, 0.5, 0.1737], ["N", 0.6667, 0.8333, 0.1737], ["N", 0.5, 0.0, 0.1737], ["N", 0.6667, 0.3333, 0.1737], ["N", 0.8333, 0.6667, 0.1737], ["N", 0.8333, 0.1667, 0.1737], ["Ga", 0.0, 0.5, 0.214], ["Ga", 0.1667, 0.8333, 0.214], ["Ga", 0.0, 0.0, 0.214], ["Ga", 0.1667, 0.3333, 0.214], ["Ga", 0.3333, 0.6667, 0.214], ["Ga", 0.3333, 0.1667, 0.214], ["Ga", 0.5, 0.5, 0.214], ["Ga", 0.6667, 0.8333, 0.214], ["Ga", 0.5, 0.0, 0.214], ["Ga", 0.6667, 0.3333, 0.214], ["Ga", 0.8333, 0.6667, 0.214], ["Ga", 0.8333, 0.1667, 0.214], ["N", 0.1667, 0.6667, 0.2272], ["N", 0.3333, 1.0, 0.2272], ["N", 0.1667, 0.1667, 0.2272], ["N", 0.3333, 0.5, 0.2272], ["N", 0.5, 0.8333, 0.2272], ["N", 0.5, 0.3333, 0.2272], ["N", 0.6667, 0.6667, 0.2272], ["N", 0.8333, 1.0, 0.2272], ["N", 0.6667, 0.1667, 0.2272], ["N", 0.8333, 0.5, 0.2272], ["N", 0.0, 0.8333, 0.2272], ["N", 1.0, 0.3333, 0.2272], ["H", 0.3333, 1.0, 0.2482], ["H", 0.1667, 0.1667, 0.2482], ["H", 0.3333, 0.5, 0.2482], ["H", 0.5, 0.8333, 0.2482], ["H", 0.6667, 0.6667, 0.2482], ["H", 0.6667, 0.1667, 0.2482], ["H", 0.8333, 0.5, 0.2482], ["H", 0.0, 0.8333, 0.2482], ["H", 1.0, 0.3333, 0.2482], ["O", 0.3256, 0.4755, 0.666], ["O", 0.3019, 0.4088, 0.8855], ["N", 0.6378, 0.323, 0.6168], ["O", 0.1533, 0.3037, 0.9641], ["Si", 0.7223, 0.9918, 0.9362], ["O", 0.0514, 0.3156, 0.6613], ["O", 0.7711, 0.5984, 0.8012], ["N", 0.3003, 0.6399, 0.8126], ["O", 0.6788, 0.3948, 0.6959], ["O", 0.0195, 0.6056, 0.8009], ["O", 0.7959, 0.1092, 0.96], ["Si", 0.1288, 0.2444, 0.725], ["Si", 0.8895, 0.5878, 0.8188], ["O", 0.2942, 0.2541, 0.843], ["Si", 0.5442, 0.991, 0.6504], ["N", 0.9574, 0.5485, 0.7102], ["La", 0.9267, 0.2897, 0.8984], ["Si", 0.8372, 0.752, 0.7427], ["O", 0.0068, 0.8046, 0.7442], ["Si", 0.1531, 0.8483, 0.9316], ["O", 0.0623, 0.244, 0.7551], ["Si", 0.4947, 0.3346, 0.6272], ["O", 0.4548, 0.7302, 0.7672], ["O", 0.8193, 0.8421, 0.8207], ["Si", 0.9128, 0.8693, 0.9454], ["O", 0.6275, 0.1566, 0.6574], ["O", 0.7349, 0.0619, 0.9065], ["O", 0.1664, 0.7983, 0.6132], ["O", 0.4875, 0.9854, 0.7828], ["O", 0.4288, 0.2275, 0.7099], ["O", 0.8783, 0.3875, 0.6513], ["O", 0.5034, 0.4747, 0.6151], ["O", 0.0568, 0.8868, 0.6927], ["O", 0.7725, 0.785, 0.769], ["O", 0.7173, 0.3507, 0.9631], ["O", 0.0231, 0.4977, 0.9613], ["O", 0.2418, 0.7772, 0.7726], ["Si", 0.3592, 0.1404, 0.9185], ["Si", 0.1211, 0.1792, 0.9434], ["O", 0.9332, 0.7033, 0.8435], ["O", 0.0851, 0.9863, 0.8379], ["Si", 0.1912, 0.7005, 0.8031], ["O", 0.2618, 0.2377, 0.7439], ["O", 0.4371, 0.8943, 0.7315], ["La", 0.6936, 0.9461, 0.8623], ["N", 0.3248, 0.4443, 0.7805], ["O", 0.4911, 0.8647, 0.8447], ["O", 0.4909, 0.9661, 0.6189], ["Si", 0.3827, 0.3388, 0.8704], ["Si", 0.2204, 0.1195, 0.8233], ["O", 0.1055, 0.3247, 0.6144], ["O", 0.0085, 0.849, 0.9227], ["O", 0.3697, 0.2118, 0.8894], ["O", 0.5605, 0.6552, 0.8057], ["Si", 0.1763, 0.4355, 0.68], ["Si", 0.4671, 0.7094, 0.9461], ["Si", 0.3314, 0.7341, 0.8439], ["Si", 0.9942, 0.3596, 0.632], ["Si", 0.3041, 0.5522, 0.8952], ["La", 0.7393, 0.5793, 0.8893], ["Si", 0.03, 0.6678, 0.6263], ["O", 0.6274, 0.4762, 0.9271], ["O", 0.8576, 0.8905, 0.662], ["O", 0.7587, 0.5874, 0.7354], ["La", 0.1334, 0.1362, 0.6504], ["O", 0.8363, 0.2316, 0.6158], ["O", 0.0441, 0.6908, 0.6586], ["O", 0.0362, 0.1725, 0.9168], ["Si", 0.7032, 0.8323, 0.6471], ["O", 0.8151, 0.4374, 0.8347], ["N", 0.7981, 0.1908, 0.8521], ["O", 0.8862, 0.6479, 0.6143], ["O", 0.8546, 0.7438, 0.9666], ["Si", 0.0714, 0.6303, 0.6868], ["Si", 0.8073, 0.5414, 0.7069], ["Si", 0.4706, 0.1148, 0.7935], ["O", 0.4695, 0.3215, 0.6604], ["O", 0.2815, 0.9721, 0.9148], ["Si", 0.4034, 0.6053, 0.7916], ["O", 0.7063, 0.8163, 0.6147], ["Si", 0.1561, 0.5876, 0.9417], ["O", 0.4449, 0.6407, 0.9153], ["O", 0.1271, 0.6963, 0.9237], ["O", 0.0288, 0.0191, 0.6157], ["O", 0.0426, 0.5214, 0.6151], ["Si", 0.465, 0.5945, 0.6824], ["O", 0.2571, 0.0001, 0.7332], ["N", 0.3078, 0.6682, 0.9596], ["O", 0.5135, 0.1968, 0.931], ["O", 0.4207, 0.6959, 0.6992], ["O", 0.4564, 0.1909, 0.7653], ["N", 0.5514, 0.6701, 0.9706], ["Si", 0.2039, 0.2888, 0.7749], ["O", 0.7905, 0.8892, 0.9324], ["Si", 0.1262, 0.8647, 0.7208], ["O", 0.0177, 0.0225, 0.9619], ["Si", 0.4072, 0.8445, 0.7641], ["O", 0.5447, 0.4523, 0.865], ["Si", 0.3582, 0.1642, 0.739], ["O", 0.774, 0.3754, 0.9086], ["O", 0.2253, 0.7926, 0.8313], ["Si", 0.7397, 0.2689, 0.833], ["O", 0.1709, 0.5751, 0.675], ["O", 0.3458, 0.1996, 0.6162], ["O", 0.6611, 0.9471, 0.6553], ["O", 0.5596, 0.8832, 0.944], ["O", 0.0877, 0.1407, 0.7], ["Si", 0.9321, 0.8529, 0.8446], ["Si", 0.5232, 0.3652, 0.6919], ["O", 0.5896, 0.6871, 0.6616], ["Si", 0.7329, 0.2776, 0.6368], ["O", 0.1805, 0.8786, 0.9641], ["Si", 0.6588, 0.3502, 0.9328], ["O", 0.6143, 0.2157, 0.8109], ["O", 0.5056, 0.498, 0.701], ["O", 0.337, 0.0795, 0.8125], ["O", 0.849, 0.8428, 0.8723], ["O", 0.1773, 0.3983, 0.7118], ["O", 0.2059, 0.7766, 0.7054], ["O", 0.8111, 0.6539, 0.6836], ["N", 0.2786, 0.6394, 0.8716], ["O", 0.8246, 0.8418, 0.7171], ["Si", 0.3821, 0.8196, 0.7023], ["O", 0.1656, 0.4881, 0.9174], ["Si", 0.7222, 0.7155, 0.7992], ["Si", 0.8859, 0.8192, 0.6884], ["O", 0.4258, 0.9131, 0.6745], ["O", 0.2667, 0.1742, 0.9405], ["O", 0.1618, 0.1599, 0.796]]}, "definitions": "The barrier for holes is the channel's valence edge less the insulator's, and that for electrons is the insulator's conduction edge less the channel's. By our own rule, the glass's valence edge passes over one filled level for every 20 anions, which in oxides usually puts it 0.2 to 0.7 eV under the highest, and with nitrogen can put it further. Its conduction edge passes over up to as many empty levels that are spread over fewer than ten atoms.", "run_times": ["r²SCAN and HSE06 on the channel's crystal (4 atoms): 11 s on 16 vCPUs (Intel Xeon).", "melt, quench and vibrations of the glass with PET-MAD, 6 runs (114 atoms): 1,972 to 2,677 s each on 4 vCPUs (AMD EPYC).", "r²SCAN relaxation of the glass in the DFT code, 6 runs (114 atoms): 191 to 504 s each on 16 vCPUs (Intel Xeon).", "levels of the glass in the DFT code, once with HSE06 and twice with dielectric-dependent PBE0, 6 runs (114 atoms): 348 to 663 s each on 16 vCPUs (Intel Xeon).", "melt and quench of the insulator on the channel with PET-MAD, 10 runs (297 atoms): 982 to 4,004 s each on 16 vCPUs (AMD EPYC).", "r²SCAN relaxation of the stack in the DFT code, 10 runs (387 atoms): 355 to 2,331 s each on 16 vCPUs (Intel Xeon)."]}